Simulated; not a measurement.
{"formula": "GaF3", "space_group": "R-3c", "property": "point defect", "of": {"defect": "interstitial Li"}, "method": {"name": "DD-RSH-CAM supercell at one k-point, with the atoms held where r²SCAN left them after a search in PBEsol, and corrected for its size", "program": "VASP 6.6.1, with our DFT code for the band gap and the permittivities, and pydefect 0.10.1 for the correction"}, "notes": ["Charges from +1 to −1 were calculated, in a supercell of 64 atoms whose images lie 9.9 Å apart. There, at one mean-value k-point, away from Γ, VASP relaxed six defect structures with PBEsol, and then, with r²SCAN, the best at each charge that the defect held. A relaxation stops, often at its first step in the second functional, once it is predicted to gain under 4 meV more in the first or 8 meV in the second, and that gain is counted. One that runs out of steps may have up to 50 meV left. The size correction (after Kumagai and Oba) uses a static permittivity of 5.8 to 6.6 by axis.", "Only its likeliest places were calculated, so a lower one may have been missed. Only the nearest neighbours are listed, so longer bonds may be left out.", "In our tests on seven alkali halides, DD-RSH-CAM's gap was within 0.45 eV of the measured one in five, and 0.8 and 1.3 eV too wide in the two fluorides. So this gap may be too wide, and levels may lie nearer one edge or both than is given.", "The remaining notes are on the crystal's structure and ground state.", "The gap of a halide in r²SCAN is typically 25 to 35% too narrow, by our tests."], "caution": "Some of these results are doubtful; see the notes after them.", "values": {"host_band_gap_eV": 12.08, "stable_charges": [1, 0], "further_charges_may_be_stable": true, "transition_levels": [{"charges": "+1/0", "above_valence_band_eV": null, "below_conduction_band_eV": null}]}, "structure": {"cell": {"a": 4.936, "c": 13.1}, "sites": [["Ga", "6b", 0, 0, 0], ["F", "18e", 0.3805, 0, 0.25]], "relaxed_in": "r²SCAN", "starting_structure": "a measured one from the Crystallography Open Database"}, "ground_state": {"method": "r²SCAN", "program": "our DFT code", "energy_above_hull_meV_per_atom": 0, "magnetic_order": "none"}, "notes_on_the_results": {"notes": ["VASP then ran DD-RSH-CAM on two of the defect's structures and on the perfect cell, with the atoms held. Those are the states that were stable in r²SCAN or might become so, and the hybrid hasn't tested any other charge. The valence-band top is the perfect cell's highest level, moved by r²SCAN's step from its k-point to the true top, and the gap of 12.1 eV is DD-RSH-CAM's by our DFT code. DD-RSH-CAM's share of exact exchange falls from 100% at short range to 45% at long range, which is the inverse of the crystal's electronic permittivity, and is half way between at 0.3 Å.", "As the Fermi level rises through the gap, the defect's charge goes from +1 to 0. (+1/0) isn't settled: at a charge of 0, the study in r²SCAN, with self-interaction taken out, traps its electron, and the hybrid binds it less than that study does, and by under 0.6 eV if at all, on a structure from that study. It isn't known whether the defect can turn negative.", "Counting from the valence-band top, the study from r²SCAN's energies, in HSE06's gap of 7.7 eV, has (+1/0) at 6.94 eV. That puts (+1/0) 0.81 eV below HSE06's conduction-band bottom. That study's energy at a charge of 0 isn't plain r²SCAN's, whose self-interaction tends to spread a carrier. The trapped electron's energy is taken from its orbital, as calculated in the same structure without that carrier. Not all of that study's levels are settled.", "At a charge of +1, it has 6 F at 1.93 to 2.12 Å.", "With self-interaction taken out, the study in r²SCAN traps an electron 0.81 eV from the conduction-band bottom, at a charge of 0. Methods can differ by half an eV or more on such a carrier, even on one structure.", "These further numbers aren't settled. A state at a charge of 0 isn't counted, since a carrier is bound less than in r²SCAN with its self-interaction taken out. If it is counted, then by DD-RSH-CAM's own states, at +1 and 0, (+1/0) lies 0.49 eV below the conduction-band bottom.", "No starting structure put a second electron into the first one's distortion, so a state with two may lie lower than any here, which would deepen its level or add one."], "on_the_method": {"known_error": "This sort of defect wasn't checked systematically, but donors' levels deeper than 0.1 eV were 0.4 eV from measured ones on average, and anion vacancies' 0.2 eV."}}, "run_times": {"this_property": ["Our DFT code, r²SCAN DFPT permittivity and Born charges with their ground state (8 atoms, 100 k-points, further k-points of its own for the field's response): 12 s on 4 vCPUs (AMD EPYC).", "Our DFT code, RPA@r²SCAN dielectric matrix at one q-point with its ground state (8 atoms, 9 k-points, 827 empty bands, 150 eV screening cutoff): 20 s on 4 vCPUs (Intel Xeon).", "Our DFT code, DD-RSH-CAM single point (8 atoms, 4×4×4 k-mesh): 7 s on 16 vCPUs (AMD EPYC).", "Our DFT code, DD-RSH-CAM's screened stand-in single point with band energies (8 atoms, 4×4×4 k-mesh, bands at 2 k-points): 19 s on 16 vCPUs (Intel Xeon).", "Our DFT code, r²SCAN single point (8 atoms, 100 k-points): 3 s on 4 vCPUs (AMD EPYC 9R45).", "Our DFT code, HSE06 single point with band energies (8 atoms, 4×4×4 k-mesh, bands at 2 k-points): 14 s on 16 vCPUs (Intel Xeon).", "Our DFT code, r²SCAN single point with band energies (8 atoms, 6×6×6 k-mesh, bands at 4 k-points): 5 s on 4 vCPUs (Intel Xeon).", "Our DFT code, r²SCAN DFPT Γ-point phonons, permittivity and Born charges with their ground state (8 atoms, 100 k-points, further k-points of its own for the field's response): 25 s on 4 vCPUs (AMD EPYC).", "pydefect, finite-size charge corrections, 14 runs: 2 to 3 s each on 4 vCPUs, summing to 31 s.", "Its runs, timed or not, include those on the perfect crystal, and the semilocal search for the defect's structures."]}}